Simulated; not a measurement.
{"formula": "Sr3CaCl4F4", "space_group": "P4mm", "property": "Bader charges", "method": {"name": "r²SCAN, with Bader's analysis of the density", "program": "our DFT code", "known_error": "In our tests on over 100 crystals, our DFT code's and VASP's mean charges of an element differed by 0.01 e in the median, and by about 0.3 e at most, in perchlorates, where our DFT code's match a calculation with all the electrons."}, "notes": ["A Bader charge is not an oxidation state: in a salt it's usually smaller, and in an alloy it also counts how the atoms share the space.", "Our own script averages the atoms' charges, and gives any maximum of the density on a bond between two like atoms of a non-metal or metalloid to those atoms.", "The remaining notes are on the crystal's structure and ground state.", "The gap of a halide in r²SCAN is typically 25 to 35% too narrow, by our tests."], "values": {"mean_charges_e": {"Sr": 1.68, "Ca": 1.69, "Cl": -0.82, "F": -0.86}, "mean_basin_volumes_Å3": {"Sr": 16.6, "Ca": 12.7, "Cl": 28.5, "F": 13.3}}, "structure": {"cell": {"a": 4.067, "c": 13.874}, "sites": [["Sr", "1a", 0, 0, 0], ["Sr", "1a", 0, 0, 0.4886], ["Sr", "1b", 0.5, 0.5, 0.6936], ["Ca", "1b", 0.5, 0.5, 0.1924], ["Cl", "1a", 0, 0, 0.2687], ["Cl", "1a", 0, 0, 0.7741], ["Cl", "1b", 0.5, 0.5, 0.4097], ["Cl", "1b", 0.5, 0.5, 0.9222], ["F", "2c", 0.5, 0, 0.1024], ["F", "2c", 0.5, 0, 0.592]], "relaxed_in": "r²SCAN", "starting_structure": "a calculated one from the Materials Project"}, "ground_state": {"method": "r²SCAN", "program": "our DFT code", "energy_above_hull_meV_per_atom": 8, "magnetic_order": "none"}, "run_times": {"this_property": ["Our DFT code, r²SCAN single point with Bader charges (12 atoms, 243 k-points): 19 s on 4 vCPUs (Intel Xeon)."]}}